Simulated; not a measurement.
{"property": "XPS core-level shifts at a defect", "host": "silicon", "formula": "Si", "space_group": "Fd-3m", "defect": "As on a site of Si next to As on a site of Si", "symbol": "As_Si–As_Si(0)", "charge": 0, "series": ["Core-level shifts of As in silicon", "Core-level shifts of the host's atoms around a guest on a site of Si next to As on a site of Si in silicon"], "method": "Every value is calculated by DFT, and not measured, in the plane-wave PAW program VASP 6.6.1. The cell has 216 sites, on a lattice from r²SCAN in our DFT code, with one mean-value k-point, a cutoff of 320 eV and the PAW files As_GW and Si_GW. The start is the lowest state of this charge in an earlier search of many sites, shapes and spins, in r²SCAN and HSE06. Its relaxation is in the meta-GGA r²SCAN, as a closed shell. That state's bonds, charges and core levels are used to choose at most three atoms, within 5.5 Å of the defect. On that structure, r²SCAN, the screened hybrid HSE06 and the GGA PBEsol give each one's binding energy as the difference of two total energies (ΔSCF), without and with a whole core hole. Its electron leaves the cell, the valence electrons relax, and the atoms and the other core electrons are held. The hole has no spin, and there is no spin–orbit coupling. Such an energy holds a constant of the PAW file, so only its shift is given, from a reference in the same supercell. Our own code aligns each cell with the perfect one by its far atoms' core levels, and takes out the potential of a charged defect's images, as Kumagai and Oba's point charges (Phys. Rev. B 89, 195205) in the crystal's calculated static permittivity. The warm-ups start from neutral atoms' density, which in a charged cell draws a harmless warning from VASP's mixer (BRMIX).", "definitions": "A positive shift is to a higher binding energy. It's that between two peaks of one sample, with one Fermi level, in the limit of few defects. A defect that moves the Fermi level also moves all the peaks together, which isn't counted. A charged defect's own potential is counted, with no screening by free carriers or by a nearby defect of the other sign. The initial-state part is from the Kohn–Sham core level in the ground state, and the screening part is the rest, which is negative where the electrons screen the hole better than at the reference. The final state is the one that an SCF with a closed shell reached, and there are no satellites, widths or intensities. Few atoms lie beside a dilute defect, so a shift doesn't show that its peak could be seen. A small v is a vacancy.", "lab_check": "This method missed its lab check, whose mark was a mean miss of 25%. On 36 shifts of a host's atom with one or two known bonds changed, r²SCAN's mean miss was 0.63 eV, or 56% of the measured shifts' mean size (59% in HSE06 and 52% in PBEsol). Of the 34 that were measured at 0.3 eV or more, it gave 33 the right sign and 1 almost no shift, but it gave the smaller shift of Si–H in silicon the wrong sign. All are lines of O, C, Si, Ge or As, so no metal's line was checked, and none was measured at a lone defect in a bulk crystal. They are of the same bond at a surface, at an interface or in a film, where its strain, screening and charge differ. Our shift was too large in 13 of the 14 where our defect was charged (mostly O–H), and too small in 15 of the 22 where it was neutral. On 6 shifts between two forms of a guest, mostly in heavily doped or implanted samples, r²SCAN's mean miss was 2.55 eV (89%), with every sign right. Most of that miss is from two shifts in SiO₂ between forms of opposite charge, which it made about 2.5 times too large.", "known_error": "In our tests in r²SCAN, a cell about twice as large moved 35 shifts at 16 charged defects by a mean 0.02 eV (1.5% of their mean size) and at most 0.08, and 12 shifts at 6 neutral ones by a mean 0.04 eV (6%) and at most 0.15, at a deep defect in silicon. A cutoff of 600 eV with harder PAW files for the light elements moved 20 shifts by a mean 0.01 eV (0.7%). Like atoms' core levels in the perfect cells differ by up to 0.04 eV, and mostly by under 0.01, so a shift of under 0.1 eV means little. Searching 61 defects again, with three times the random moves, found a lower state at 7 of their 183 stable charges (4%).", "notes": ["With one k-point, atoms that should be alike beside a deep defect in silicon can differ in their places and shifts, and the most shifted of them is the one given. ", "This PAW file for As freezes the shallow 3d shell that holds the hole, which can put its shifts off, above all beside O or F. ", "In our tests on a few gas molecules, the frozen core of this PAW file for Si made Si 2p shifts about 10% larger than all-electron ΔSCF's in PySCF with bonds to F or Cl, and about 20% with bonds to O."], "lines": [{"line": "As 3d", "atom": "As1", "which": "the defect's own As", "neighbours_in_r²SCAN": "3 Si at 2.35 Å", "against": "the line of As_Si(+1) in the same crystal", "shift_eV": {"r²SCAN": -1.45, "HSE06": -1.5, "PBEsol": -1.26}, "agreement_between_methods": "The three methods agree on the sign. They span 0.24 eV, or 17% of their mean size.", "parts_in_r²SCAN_eV": {"initial_state": -1.25, "screening": -0.2}, "alignment_and_images_included_in_r²SCAN_eV": -0.21, "reference_sites_in_r²SCAN": [{"neighbours": "4 Si at 2.42 Å"}]}, {"line": "As 3d", "atom": "As2", "which": "the defect's own As", "neighbours_in_r²SCAN": "3 Si at 2.40 Å", "against": "the line of As_Si(+1) in the same crystal", "shift_eV": {"r²SCAN": -1.26, "HSE06": -1.28, "PBEsol": -1.14}, "agreement_between_methods": "The three methods agree on the sign. They span 0.14 eV, or 11% of their mean size.", "parts_in_r²SCAN_eV": {"initial_state": -1.3, "screening": 0.04}, "alignment_and_images_included_in_r²SCAN_eV": -0.21, "reference_sites_in_r²SCAN": [{"neighbours": "4 Si at 2.42 Å"}]}, {"line": "Si 2p", "atom": "Si6", "which": "the Si whose bonds the defect changes most, or one of several such, which is on or near a site of its own, 2.4 Å from the nearest part of the defect", "neighbours_in_r²SCAN": "3 Si at 2.34 to 2.36 Å and 1 As at 2.40 Å", "against": "the line of Si in the perfect crystal", "shift_eV": {"r²SCAN": 0.24, "HSE06": 0.24, "PBEsol": 0.21}, "agreement_between_methods": "The three methods agree on the sign. They span 0.03 eV, or 13% of their mean size.", "parts_in_r²SCAN_eV": {"initial_state": 0.28, "screening": -0.04}, "alignment_and_images_included_in_r²SCAN_eV": 0.0, "reference_sites_in_r²SCAN": [{"neighbours": "4 Si at 2.36 Å"}]}], "structure_in_r²SCAN": {"shape": "One As lies between the sites, with 3 Si at 2.35 Å. One As lies on a 4-fold site of Si, with 3 Si at 2.40 Å. A 4-fold site of Si is empty, 1.06 Å from the As and 2.24 Å from the As. Those two atoms are 3.30 Å apart.", "largest_force_eV_per_Å": 0.02, "triplet_above_the_closed_shell_at_this_structure_and_k_point_eV": 0.9, "nearest_and_most_shifted_atoms": {"columns": "atom, x, y and z (Å from the defect's middle), and initial-state shift (eV; As 3d and Si 2p) from its own site in the perfect crystal, or for one of the defect's own atoms from its reference", "rows": ["As1 -0.838 -0.838 0.838 -1.25", "As2 1.066 1.066 -1.066 -1.30", "Si3 -1.675 1.191 1.676 +0.28", "Si4 1.191 -1.675 1.676 +0.28", "Si5 -1.676 -1.676 -1.190 +0.28", "Si6 2.514 2.514 0.178 +0.28", "Si7 -0.177 2.514 -2.514 +0.28", "Si8 2.514 -0.177 -2.514 +0.28", "Si9 -0.218 -3.002 3.002 -0.06", "Si10 -3.002 -0.218 3.002 -0.06", "Si11 -3.002 -3.002 0.218 -0.06", "Si12 -1.590 -4.311 1.590 -0.01", "Si13 -1.589 -1.589 4.311 -0.01", "Si14 -4.311 -1.589 1.590 -0.01", "Si15 3.850 -1.562 -1.145 +0.05", "Si16 -1.562 1.145 -3.850 +0.05", "Si17 1.134 -4.357 4.358 -0.15", "Si18 -4.357 1.134 4.358 -0.15"]}, "references": {"As_Si(+1)": "One As lies on a 4-fold site of Si, with 4 Si at 2.42 Å."}, "primitive_cell_Å": ["0.0000 2.7221 -2.7221", "-2.7221 -2.7221 0.0000", "0.0000 2.7221 2.7221"], "supercell_matrix": [[-3, -6, -3], [-3, 0, 3], [-3, 0, -3]], "nearest_image_Å": 16.3}, "run_times": ["r²SCAN relaxation in VASP, with core levels and a triplet's single point (216 atoms): 1,042 s on 16 vCPUs (AMD EPYC).", "r²SCAN relaxation of the perfect cell in VASP, with core levels and Bader charges (216 atoms): 466 s on 16 vCPUs (AMD EPYC).", "r²SCAN relaxation in VASP, with core levels, a triplet's single point and Bader charges (216 atoms): 805 s on 16 vCPUs (AMD EPYC).", "r²SCAN single point in VASP, and its Bader charges in critic2 (216 atoms): 447 s on 16 vCPUs (Intel Xeon).", "r²SCAN single points without a core hole and with each, in VASP, from a semilocal warm-up, 3 runs (216 atoms): 488 to 1,021 s each on 16 vCPUs (AMD EPYC, Intel Xeon).", "HSE06 single point without a core hole, in VASP, from a semilocal warm-up, 3 runs (216 atoms): 1,081 to 1,365 s each on 16 vCPUs (AMD EPYC, Intel Xeon).", "HSE06 single point with a core hole, in VASP, from a semilocal warm-up, 5 runs (216 atoms): 870 to 1,321 s each on 16 vCPUs (AMD EPYC, Intel Xeon).", "PBEsol single points without a core hole and with each, in VASP, from a semilocal warm-up, 3 runs (216 atoms): 297 to 414 s each on 16 vCPUs (AMD EPYC, Intel Xeon).", "PBEsol single point without a core hole, in VASP, from a semilocal warm-up (216 atoms): 156 s on 16 vCPUs (AMD EPYC)."]}